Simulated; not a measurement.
{"material": "amorphous SiO₂/largely crystalline HfO₂ with an oxide layer of 75% Ce and 25% Ga", "family": "dipole layers between amorphous silica and largely crystalline hafnia", "design": {"dopant": "Ce", "codopant": "Ga", "share": 25}, "added_cations_1e14_per_cm2": {"Ce": 5.44, "Ga": 1.81}, "method": "Learned potentials made this structure. NEP89 quenched the two films, and PET-MAD relaxed them, and then, with every mass set to 25 u, melted the middle of the stack at 5000 K, held it at 3200 K for 4.5 ps, cooled it to 1400 K in 9 ps and then to 100 K, and relaxed it. r²SCAN at 500 eV (PAW, Γ point, dipole correction) then relaxed it for up to 12 steps, towards 0.12 eV/Å. Atoms tagged 0 stayed where the potentials put them, and those tagged 2 moved as one body. The undoped stacks' and crystalline oxides' values were calculated beforehand in the DFT code, with the same PAW files. A threshold shift is the vacuum step of a blank, which is the same stack with a layer of HfO₂, less this stack's.", "check_against_measurements": "This method missed its check: for six elements, differences between mean shifts were 0.32 V off, where 0.25 was allowed and predicting no change gives 0.44. That supports a large change's direction, and not its size. The other quantities are unchecked. No measured shift was compared for Ce. No measured shift was compared for Ga.", "limits": "There is no silicon channel, gate metal or fixed charge, and the layer was put at the interface by hand. The potentials have no explicit long-range electrostatics. PET-MAD's energies favour large dipoles more than r²SCAN's do, so it probably exaggerates differences between layers. The slab's free faces can set its gap. The melt's height is fixed by an assumed volume for each oxide, which the added thickness mostly repeats.", "note": "This is one small glass. Its step scatters from glass to glass by 0.6 to 1.2 V, depending on the layer, so only the mean of many is a prediction. A state's shares are as the DFT code divides it among the atoms, and another division would give other shares.", "zero_of_the_shifts": "The blank only adds HfO₂ to HfO₂, which should shift nothing, yet its vacuum step lies 0.26 ± 0.05 V from that of the stack with no layer, for an unknown cause. So the zero of these shifts is unsure by about that much, and those from the blank were mostly more negative than the measured ones.", "threshold_shift_of_all_cells_V": {"mean": -0.463, "standard_error": 0.065, "cells": 123, "mean_from_the_stack_with_no_layer": -0.201}, "r2SCAN": {"vacuum_step_hafnia_less_silica_eV": -1.981, "slab_gap_eV": 0.818, "highest_filled_state_shares": {"O": 0.93, "Si": 0.02, "Hf": 0.01, "Ce": 0.04, "Ga": 0.0}, "lowest_empty_state_shares": {"O": 0.04, "Si": 0.0, "Hf": 0.0, "Ce": 0.96, "Ga": 0.0}, "threshold_shift_V": 0.836, "largest_force_left_eV_per_angstrom": 0.062, "dopants": {"Ce": {"effective_coordination_number": 3.95, "oxygen_bond_angstrom": 2.158, "share_of_its_oxygens_on_Si": 0.4, "share_of_its_oxygens_on_Hf": 0.6}, "Ga": {"effective_coordination_number": 3.92, "oxygen_bond_angstrom": 1.867, "share_of_its_oxygens_on_Si": 0.38, "share_of_its_oxygens_on_Hf": 0.38}}, "Si_O_Si_bridges": 36, "oxygens_on_one_Si": 24, "O_O_bonds": 0}, "structure_from_the_learned_potentials": {"cell_angstrom": [10.5, 10.5, 29.0], "elements": "O O O O O O O O O Si O O Si Si O Si Si Si O O O O O O O Si O O O O O Si O O O O O O O O O O Si Si Si O Si O O O Si O O O Si Si O O Si Si Si O Si O Si Si O O Si O Si Si O Hf O O Hf Hf Hf O O Hf Hf O O O O Hf O O O O Hf Hf Hf Hf Hf O O O O Hf Hf O O O Hf O Hf O O O Hf Hf O O Hf O O Hf O Hf O O O Hf Hf O O O O O O Hf O O O O O O O O O O Ce O O O Ce O O Ce O Ce O Ga O Ga O Ce O O O Ce O O O", "tags": "01101110110101000101001000100111001000011100110111111101000100000100111121112212122111121122111111222112222212221121222222121221111122122212111111111111111111111111111", "positions_angstrom": [[2.528, 2.356, 7.73], [2.687, 7.852, 11.011], [8.996, 0.238, 10.507], [9.384, 2.866, 5.457], [2.354, 2.776, 12.252], [10.225, 3.432, 11.545], [9.097, 6.652, 14.725], [5.701, 1.542, 8.115], [3.292, 0.456, 13.208], [2.279, 8.49, 9.618], [9.777, 0.232, 5.726], [1.056, 5.614, 11.044], [1.121, 2.605, 8.504], [2.582, 7.846, 15.521], [4.651, 5.591, 5.187], [5.046, 5.304, 8.341], [5.757, 1.38, 6.502], [9.697, 9.464, 9.772], [10.267, 6.33, 7.542], [3.264, 3.843, 16.519], [6.161, 8.542, 7.844], [0.676, 4.146, 8.347], [6.117, 8.891, 10.335], [8.3, 8.687, 6.175], [2.06, 7.514, 8.328], [2.782, 2.344, 6.111], [5.536, 9.922, 14.903], [6.246, 7.569, 5.402], [6.214, 5.723, 7.31], [8.768, 8.23, 10.391], [0.835, 9.271, 9.874], [10.08, 5.031, 11.178], [2.756, 3.814, 5.423], [6.211, 10.37, 6.028], [7.207, 1.512, 11.881], [10.495, 1.789, 7.662], [9.468, 9.701, 8.181], [2.093, 6.323, 6.018], [4.251, 1.66, 5.889], [3.758, 9.216, 9.147], [1.262, 2.043, 9.994], [3.24, 5.001, 14.24], [6.706, 8.83, 6.348], [8.045, 3.649, 6.043], [3.71, 1.831, 12.426], [7.594, 8.599, 16.087], [3.29, 5.213, 6.006], [6.592, 4.078, 12.064], [0.305, 1.095, 12.389], [4.717, 6.761, 9.077], [6.498, 2.496, 17.086], [5.616, 4.447, 9.601], [1.101, 7.356, 15.947], [9.176, 5.735, 12.306], [1.117, 7.121, 7.056], [7.578, 3.882, 19.256], [1.428, 1.684, 5.462], [7.371, 4.934, 5.215], [9.78, 4.975, 8.309], [0.922, 2.322, 11.561], [6.162, 5.963, 5.704], [6.855, 2.518, 6.067], [9.676, 9.382, 6.61], [8.59, 4.231, 7.483], [10.389, 1.69, 6.03], [5.137, 8.31, 9.095], [3.717, 4.89, 7.536], [0.492, 8.458, 6.365], [7.332, 8.008, 11.19], [9.238, 5.187, 9.793], [5.873, 5.159, 11.127], [9.388, 5.307, 13.868], [3.553, 9.024, 23.813], [3.435, 4.009, 18.508], [10.115, 9.75, 15.69], [3.694, 6.989, 16.343], [1.804, 2.623, 23.383], [1.805, 7.872, 23.38], [6.982, 2.805, 13.559], [7.056, 6.583, 23.749], [9.167, 3.544, 19.314], [3.553, 5.208, 22.282], [5.304, 7.871, 23.381], [6.213, 2.704, 15.529], [1.419, 3.298, 19.01], [3.587, 5.37, 20.199], [8.8, 9.506, 18.595], [0.058, 10.459, 22.282], [0.1, 5.87, 20.095], [2.254, 0.722, 17.938], [0.052, 3.774, 23.806], [5.303, 9.339, 21.993], [1.802, 1.48, 19.679], [5.21, 1.199, 19.607], [5.328, 6.534, 19.563], [3.023, 9.435, 18.242], [9.702, 7.831, 16.121], [6.781, 7.808, 18.925], [0.055, 6.584, 23.749], [3.556, 1.334, 23.755], [1.805, 4.088, 21.991], [6.941, 9.5, 17.74], [2.007, 6.788, 19.702], [8.807, 9.342, 21.989], [1.807, 1.361, 21.801], [8.808, 6.613, 21.795], [8.804, 2.621, 23.376], [0.055, 9.026, 23.807], [8.764, 1.115, 19.423], [7.052, 3.772, 23.802], [5.301, 1.36, 21.795], [7.056, 1.332, 23.746], [0.087, 4.622, 18.218], [1.774, 3.858, 15.119], [5.304, 6.61, 21.797], [6.954, 2.53, 19.876], [5.303, 2.622, 23.376], [8.804, 4.091, 21.988], [8.81, 1.363, 21.793], [0.054, 5.207, 22.281], [1.807, 6.61, 21.797], [7.055, 10.456, 22.28], [8.34, 4.133, 14.241], [3.554, 3.775, 23.808], [9.909, 1.457, 17.803], [7.054, 5.208, 22.281], [3.554, 10.457, 22.286], [1.316, 8.454, 18.928], [4.799, 2.416, 13.49], [3.463, 0.039, 20.146], [7.256, 3.849, 17.641], [0.043, 0.471, 20.206], [1.807, 9.336, 21.989], [8.806, 7.874, 23.377], [6.978, 0.055, 20.079], [3.554, 6.583, 23.753], [0.055, 1.333, 23.752], [5.302, 4.089, 21.986], [3.655, 2.548, 19.911], [7.055, 9.024, 23.806], [5.003, 5.309, 18.063], [9.486, 6.537, 17.784], [5.074, 2.393, 17.888], [7.103, 5.251, 20.036], [2.581, 6.269, 12.42], [0.216, 3.852, 16.419], [7.352, 8.614, 12.696], [5.936, 6.762, 14.604], [10.151, 1.272, 15.769], [2.768, 7.822, 13.934], [0.482, 4.908, 13.932], [9.042, 7.574, 19.612], [4.435, 5.555, 11.717], [4.879, 5.388, 15.614], [3.822, 7.818, 19.351], [6.616, 8.455, 14.413], [5.029, 10.137, 18.084], [8.986, 0.87, 12.27], [1.925, 5.56, 18.166], [3.959, 0.675, 15.148], [7.32, 1.115, 17.5], [2.852, 9.356, 16.168], [6.81, 6.497, 10.986], [6.162, 0.985, 10.109], [1.74, 1.883, 15.081], [4.373, 1.522, 10.98], [8.529, 1.378, 14.017]]}, "structure_after_r2SCAN": {"cell_angstrom": [10.5, 10.5, 29.0], "elements": "O O O O O O O O O Si O O Si Si O Si Si Si O O O O O O O Si O O O O O Si O O O O O O O O O O Si Si Si O Si O O O Si O O O Si Si O O Si Si Si O Si O Si Si O O Si O Si Si O Hf O O Hf Hf Hf O O Hf Hf O O O O Hf O O O O Hf Hf Hf Hf Hf O O O O Hf Hf O O O Hf O Hf O O O Hf Hf O O Hf O O Hf O Hf O O O Hf Hf O O O O O O Hf O O O O O O O O O O Ce O O O Ce O O Ce O Ce O Ga O Ga O Ce O O O Ce O O O", "tags": "01101110110101000101001000100111001000011100110111111101000100000100111121112212122111121122111111222112222212221121222222121221111122122212111111111111111111111111111", "positions_angstrom": [[2.528, 2.356, 7.73], [2.784, 7.928, 10.984], [9.012, 0.192, 10.506], [9.384, 2.866, 5.457], [2.356, 2.831, 12.202], [10.254, 3.499, 11.49], [9.102, 6.596, 14.734], [5.701, 1.542, 8.115], [3.3, 0.48, 13.025], [2.302, 8.511, 9.59], [9.777, 0.232, 5.726], [1.0, 5.761, 10.998], [1.121, 2.605, 8.504], [2.583, 7.852, 15.464], [4.651, 5.591, 5.187], [5.046, 5.304, 8.341], [5.757, 1.38, 6.502], [9.714, 9.426, 9.755], [10.267, 6.33, 7.542], [3.3, 3.778, 16.427], [6.161, 8.542, 7.844], [0.676, 4.146, 8.347], [6.109, 8.886, 10.319], [8.3, 8.687, 6.175], [2.06, 7.514, 8.328], [2.782, 2.344, 6.111], [5.524, 9.914, 14.768], [6.246, 7.569, 5.402], [6.214, 5.723, 7.31], [8.768, 8.196, 10.343], [0.846, 9.259, 9.874], [10.064, 5.094, 11.146], [2.756, 3.814, 5.423], [6.211, 10.37, 6.028], [7.204, 1.526, 11.786], [10.495, 1.789, 7.662], [9.468, 9.701, 8.181], [2.093, 6.323, 6.018], [4.251, 1.66, 5.889], [3.768, 9.245, 9.078], [1.25, 2.02, 9.988], [3.219, 5.042, 14.199], [6.706, 8.83, 6.348], [8.045, 3.649, 6.043], [3.717, 1.887, 12.317], [7.601, 8.604, 16.008], [3.29, 5.213, 6.006], [6.622, 4.088, 12.051], [0.277, 1.172, 12.41], [4.705, 6.764, 9.068], [6.547, 2.452, 17.0], [5.637, 4.45, 9.588], [1.104, 7.365, 15.905], [9.152, 5.743, 12.305], [1.117, 7.121, 7.056], [7.663, 3.813, 19.166], [1.428, 1.684, 5.462], [7.371, 4.934, 5.215], [9.78, 4.975, 8.309], [0.91, 2.362, 11.539], [6.162, 5.963, 5.704], [6.855, 2.518, 6.067], [9.676, 9.382, 6.61], [8.59, 4.231, 7.483], [10.389, 1.69, 6.03], [5.123, 8.308, 9.071], [3.717, 4.89, 7.536], [0.492, 8.458, 6.365], [7.339, 8.001, 11.149], [9.198, 5.2, 9.777], [5.885, 5.15, 11.106], [9.381, 5.266, 13.846], [3.642, 8.974, 23.716], [3.519, 3.95, 18.406], [10.141, 9.721, 15.504], [3.71, 7.007, 16.282], [1.893, 2.573, 23.286], [1.894, 7.822, 23.284], [6.979, 2.779, 13.504], [7.145, 6.533, 23.653], [9.252, 3.47, 19.227], [3.642, 5.158, 22.186], [5.394, 7.821, 23.285], [6.227, 2.654, 15.453], [1.494, 3.248, 18.919], [3.676, 5.308, 20.1], [8.915, 9.4, 18.444], [0.147, 10.408, 22.185], [0.18, 5.83, 20.003], [2.35, 0.687, 17.865], [0.141, 3.724, 23.71], [5.392, 9.288, 21.896], [1.886, 1.439, 19.594], [5.284, 1.161, 19.514], [5.416, 6.467, 19.463], [3.093, 9.386, 18.174], [9.705, 7.838, 16.058], [6.887, 7.736, 18.855], [0.144, 6.534, 23.652], [3.645, 1.284, 23.658], [1.894, 4.037, 21.894], [6.983, 9.456, 17.699], [2.109, 6.727, 19.609], [8.896, 9.292, 21.892], [1.896, 1.311, 21.704], [8.897, 6.563, 21.698], [8.893, 2.571, 23.279], [0.144, 8.975, 23.71], [8.86, 1.078, 19.324], [7.141, 3.722, 23.706], [5.39, 1.309, 21.698], [7.145, 1.282, 23.649], [0.175, 4.57, 18.137], [1.812, 3.832, 15.037], [5.393, 6.56, 21.701], [7.03, 2.471, 19.795], [5.392, 2.572, 23.28], [8.893, 4.04, 21.891], [8.899, 1.312, 21.696], [0.143, 5.157, 22.184], [1.896, 6.559, 21.701], [7.144, 10.406, 22.184], [8.355, 4.072, 14.227], [3.644, 3.725, 23.712], [9.939, 1.372, 17.68], [7.142, 5.157, 22.184], [3.644, 10.407, 22.19], [1.384, 8.398, 18.874], [4.793, 2.437, 13.41], [3.542, -0.018, 20.06], [7.345, 3.781, 17.554], [0.125, 0.414, 20.105], [1.896, 9.286, 21.892], [8.895, 7.824, 23.281], [7.082, -0.024, 19.948], [3.643, 6.532, 23.656], [0.144, 1.283, 23.656], [5.391, 4.038, 21.89], [3.732, 2.5, 19.834], [7.144, 8.973, 23.709], [5.071, 5.277, 17.947], [9.541, 6.51, 17.729], [5.134, 2.38, 17.818], [7.187, 5.181, 19.94], [2.597, 6.32, 12.348], [0.274, 3.787, 16.358], [7.397, 8.652, 12.635], [5.955, 6.782, 14.477], [10.174, 1.242, 15.616], [2.756, 7.875, 13.884], [0.465, 4.85, 13.9], [9.151, 7.542, 19.524], [4.439, 5.514, 11.686], [4.885, 5.402, 15.504], [3.915, 7.756, 19.249], [6.626, 8.473, 14.327], [5.087, 10.088, 18.002], [8.98, 0.837, 12.224], [1.996, 5.519, 18.066], [3.91, 0.636, 15.006], [7.34, 1.06, 17.416], [2.858, 9.361, 16.111], [6.807, 6.498, 10.976], [6.167, 0.932, 10.07], [1.775, 1.854, 14.962], [4.404, 1.63, 10.871], [8.466, 1.302, 13.947]]}, "run_times": ["melt and quench of 2 cells with the learned potential PET-MAD, 64 runs (167 atoms): 2,063 to 5,001 s each on 4 vCPUs (AMD EPYC, Intel Xeon).", "r²SCAN relaxation, 128 runs (167 atoms): 434 to 13,799 s each on 16 vCPUs (AMD EPYC, Intel Xeon).", "HSE06 single point, 4 runs (167 atoms): 563 to 1,136 s each on 16 vCPUs (AMD EPYC, Intel Xeon)."]}